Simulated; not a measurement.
{"formula": "NaPuI4", "space_group": "C2/m", "property": "orbital make-up of the electronic states", "method": {"name": "r²SCAN+rVV10, with Löwdin's projections of the states", "program": "our DFT code", "known_error": "In our tests on 61 crystals, our DFT code and VASP agreed within 0.05 eV on a centre and 1 point on a share nine times in ten, but another choice of orbitals often changes a share by 10 to 60% of itself, and typically moves a centre by 0.1 eV, or by 0.3 for an early metal's d and 0.7 for a metal's p."}, "notes": ["Our DFT code projects the states on free atoms' orbitals, made orthogonal by Löwdin's method, and our own script averages over energy, so counts and shares are approximate.", "A shell's centre is the mean energy of the middle 80% of its filled states, over all its element's atoms, and its marks are the means around their 10% and 90% points. Its count includes its share of the bonds, so a formally empty shell has one too.", "Energies are from the valence-band top, and states are counted down to −12 eV, or −17 for Pu 6d and I 5p. A shell may have gaps between its marks, so its centre is a mean and needn't be a level. Weight in a distant band can pull a mark far out, and the centre too.", "In reality the 5f states of Pu are much changed by spin–orbit coupling and by correlation, which are left out, so their figures are only a rough guide.", "The shares of the highest filled and the lowest empty state are means over any states that are degenerate with them. Those within 0.3 eV can differ, since a flatter band nearby can outweigh that state.", "The rest of the states lies in shells that aren't named, such as most elements' outer s, or in no orbital, as between the atoms. Most metals' empty p shells aren't projected on, so their neighbours' counts and shares take in part of that weight.", "The d shell of Pu is wide enough to take in part of the neighbours' states, so its weight in the filled states can be too high.", "These states are calculated without spin–orbit coupling, which would split I 5p.", "The remaining notes are on the crystal's structure and ground state.", "A partly filled 5f shell has several states in r²SCAN, and a calculation can end in one that is up to 0.1 eV per atom above the lowest, with another gap and another ranking of the magnetic orders.", "r²SCAN puts the filled 5f levels of plutonium too high and the empty ones too low, so the real gap may be much wider than r²SCAN's, as it was by 1.5 to 2 eV in our tests of three dioxides.", "With spin–orbit coupling a gap in r²SCAN+rVV10 is usually too narrow, so it needn't be nearer the real one than the gap without.", "r²SCAN+rVV10 can choose the wrong magnetic order, or give one to a crystal that really has none."], "caution": "The crystal's structure or ground state is in some doubt; see the notes after the results.", "structure": {"cell": {"a": 14.148, "b": 4.548, "c": 7.74, "beta": 100.3}, "sites": [["Na", "2a", 0, 0, 0], ["Pu", "2d", 0, 0.5, 0.5], ["I", "4i", 0.1287, 0, 0.385], ["I", "4i", 0.3749, 0, 0.1353]], "relaxed_in": "r²SCAN+rVV10", "starting_structure": "a calculated one from the Alexandria database"}, "values": {"filled_shells": {"Pu 6d": {"electrons_per_atom": 2.0, "centre_eV": null, "lower_mark_eV": null, "upper_mark_eV": -1.6}, "Pu 5f": {"electrons_per_atom": 5.3, "centre_eV": -0.56, "lower_mark_eV": -1.7, "upper_mark_eV": 0.0}, "I 5p": {"electrons_per_atom": 5.3, "centre_eV": -1.92, "lower_mark_eV": -3.0, "upper_mark_eV": -0.9}}, "shares_within_0.3_eV_of_the_valence_band_top_percent": {"Pu 5f": 88, "I 5p": 11, "the rest": 1}, "shares_within_0.3_eV_of_the_conduction_band_bottom_percent": {"Pu 5f": 89, "I 5p": 9, "the rest": 1}, "shares_of_the_highest_filled_state_percent": {"Pu 5f": 98, "I 5p": 1}, "shares_of_the_lowest_empty_state_percent": {"Pu 5f": 91, "I 5p": 7, "Pu 6d": 1, "the rest": 1}}, "ground_state": {"method": "r²SCAN+rVV10", "program": "our DFT code", "energy_above_hull_meV_per_atom": 19, "magnetic_order": "antiferromagnetic"}, "notes_on_the_results": {"notes": ["Part of Pu 6d lies far down, among the s bands, which pull its lower mark down to −12.2 eV, and can pull its centre too, which comes out at −3.96 eV, so neither is given as a value.", "The remaining notes are on the crystal's structure and ground state.", "The ground state's moments on plutonium are the spins alone, without the orbital moments that spin–orbit coupling brings. The real moments on plutonium, and their order, may be quite different, or they may vanish."]}, "run_times": {"this_property": ["Our DFT code, r²SCAN+rVV10 single point with density of states (12 atoms, 48 k-points, 448-point k-mesh for the density of states, spin-polarised): 9.9 min on 16 vCPUs (Intel Xeon)."]}}